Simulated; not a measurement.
{"formula": "CaCo2B2N", "space_group": "I4/mmm", "property": "electric field gradients and quadrupole couplings", "method": {"name": "r²SCAN", "program": "dft", "known_error": "In our tests on 74 crystals, none a known magnet or with a U, 83 quadrupole couplings lay typically 10% from the measured ones, but small ones can be far off, and in four salts with nearly degenerate d orbitals Fe's Mössbauer splittings were mostly 1.6 to 3 times too large."}, "notes": ["The gradients are for atoms at rest. Vzz is the tensor's principal value of largest size. A coupling is the size of eQVzz/h, for the isotope's tabulated quadrupole moment Q (Stone, IAEA, INDC(NDS)-0833, 2021).", "The gradients are those of the magnetic state, whose order, uneven filling of the orbitals or slight distortion can give a site a gradient or an asymmetry that the structure's symmetry forbids. Where it makes a site's atoms differ, the largest is given. An NQR line leaves out the hyperfine field of that order, which would split it.", "The remaining notes are on the crystal's structure and ground state.", "r²SCAN can give a metal moments that are too large, or that the real one lacks, and can choose the wrong order.", "r²SCAN puts the magnetic metals Cr, Fe and Co too low in energy beside many of their compounds, so this crystal's energy above the hull may be too high."], "caution": "Some of these results are doubtful; see the notes after them.", "values": {"sites": {"Ca": {"Vzz_1e21_V_per_m2": -0.04}, "Co": {"Vzz_1e21_V_per_m2": 1.98, "asymmetry": 0.0, "isotope": "59Co", "quadrupole_coupling_size_MHz": 20.1, "highest_NQR_line_MHz": 4.31}, "B": {"Vzz_1e21_V_per_m2": -0.93, "asymmetry": 0.0, "Vzz_axis": "along c (towards a neighbouring N)", "isotope": "11B", "quadrupole_coupling_size_MHz": 0.909, "highest_NQR_line_MHz": 0.455}, "N": {"Vzz_1e21_V_per_m2": 0.86, "asymmetry": 0.0, "isotope": "14N", "quadrupole_coupling_size_MHz": 0.426, "highest_NQR_line_MHz": 0.32}}}, "structure": {"cell": {"a": 3.447, "c": 10.457}, "sites": [["Ca", "2a", 0, 0, 0], ["Co", "4d", 0, 0.5, 0.25], ["B", "4e", 0, 0, 0.3628], ["N", "2b", 0, 0, 0.5]], "relaxed_in": "r²SCAN", "starting_structure": "a calculated one, made by putting other elements into a structure from the Materials Project or the Crystallography Open Database and relaxing it with the learned potential PET-OMat"}, "ground_state": {"method": "r²SCAN", "program": "dft", "energy_above_hull_meV_per_atom": 74, "magnetic_order": "antiferromagnetic"}, "notes_on_the_results": {"notes": ["By Löwdin's projections, B's p orbital along the axis of Vzz holds 0.88 electrons, and the two across it 0.87 each on average. These counts move charge from anions to cations, so they compare only between sites with like neighbours, and to about 0.03 electron. In our tests an imbalance of under 0.2 electron followed the gradient poorly.", "At Ca, Co and N, a coarser mesh of k-points may change the gradient by up to a quarter, or by 0.04 × 10²¹ V/m² where it is small.", "At Ca the asymmetry comes out as 0.00, and 43Ca's coupling and highest NQR line as 0.037 and 0.008 MHz. Only Vzz is given as a value, and it shows only that the gradient is near zero, since in a metal so small a one may be mostly the k-mesh's noise."]}, "run_times": {"this_property": ["r²SCAN single point with electric field gradients, 2 runs (12 atoms, spin-polarised): 26 s (726 k-points) and 39 s (1,452 k-points) on 16 vCPUs (AMD EPYC).", "r²SCAN single point (12 atoms, 726 k-points, spin-polarised): 25 s on 16 vCPUs (AMD EPYC).", "Together these used 24 vCPU-minutes."]}}